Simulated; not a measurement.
{"formula": "C6H8CdN10O4", "space_group": "C2/c", "property": "surface energy and band edges", "of": {"face": "(1 1 -1)", "termination": "H (out of NH), with H (out of CH) at 0.47 Å, N (out of ON) at 0.64 Å, Cd at 1.43 Å, O (out of ON) at 1.59 Å, C (out of CH) at 1.83 Å, CO at 2.14 Å, N (out of NH) at 2.25 Å and NH2 at 2.37 Å beneath it as cut"}, "method": {"name": "r²SCAN+rVV10 on a slab, with HSE06 for the band edges that are marked so", "program": "dft", "known_error": "In our tests on ten faces, ionisation energies were on average 0.4 eV off in HSE06 and 0.8 in r²SCAN, and up to 1.1 and 1.7 too low (MgO), and seven faces' affinities 0.3 and 0.4 eV off on average, and up to 0.9 and 1.2; the surface energy is untested."}, "notes": ["The band edges are the crystal's own, and leave out the face's states in the gap.", "Layers, chains or molecules can stay where the learned potential left them, with forces under the limit, so the outer atoms' moves are unsure.", "The cut isn't flat, but goes round some atoms.", "The cut breaks 4.4 Cd–O (2.28 to 2.59 Å) bonds per nm², besides 4.4 H···O (1.84 to 1.85 Å) hydrogen bonds, for the two new faces together.", "The slab is bare and stoichiometric. A learned potential (PET-OMat) chose its cut and starting positions, from which r²SCAN+rVV10 relaxed it, with its middle held. A reconstruction may have been missed.", "The remaining notes are on the crystal's structure and ground state.", "The gap in r²SCAN+rVV10 is typically 20 to 30% too narrow, by our tests."], "caution": "Some of these results are doubtful; see the notes after them.", "values": {"surface_energy_J_per_m2": 0.34, "ionisation_energy_eV": 6.61, "electron_affinity_eV": 2.01, "ionisation_energy_hse06_eV": 7.2, "electron_affinity_hse06_eV": 1.48, "gap_at_face_eV": 3.81, "filled_surface_states_above_valence_top_eV": 0.39, "empty_surface_states_below_conduction_bottom_eV": 0.4, "tensile_surface_stress_averaged_over_directions_N_per_m": -0.1, "outer_atoms_move_out_from_slab_middle_A": {"H": -1.86}}, "structure": {"cell": {"a": 13.602, "b": 10.466, "c": 8.643, "beta": 106.54}, "sites": [["Cd", "4e", 0, 0.2, 0.25], ["C", "8f", 0.0915, 0.3569, 0.0759], ["C", "8f", 0.1335, 0.4167, 0.9479], ["C", "8f", 0.2283, 0.0688, 0.4085], ["O", "8f", 0.0006, 0.3145, 0.0257], ["O", "8f", 0.1446, 0.3499, 0.2196], ["N", "8f", 0.1002, 0.0487, 0.9246], ["N", "8f", 0.1257, 0.0639, 0.3678], ["N", "8f", 0.1804, 0.1112, 0.9969], ["N", "8f", 0.2137, 0.34, 0.6267], ["N", "8f", 0.2373, 0.4608, 0.0093], ["H", "8f", 0.085, 0.4963, 0.89], ["H", "8f", 0.1314, 0.3448, 0.856], ["H", "8f", 0.1367, 0.3381, 0.5746], ["H", "8f", 0.2501, 0.2612, 0.6845]], "relaxed_in": "r²SCAN+rVV10", "starting_structure": "a measured one from the Crystallography Open Database", "slab": {"atoms": 174, "thickness_A": 19.2, "surface_cell": {"a": 8.58, "b": 10.72, "gamma": 88.7}}}, "ground_state": {"method": "r²SCAN+rVV10", "program": "dft", "energy_above_hull_meV_per_atom": 219, "magnetic_order": "none"}, "notes_on_the_results": {"notes": ["Relaxing moves H atoms by up to 2.5 Å, so the values are of a face that has rearranged, and may no longer end as it was cut.", "The gap at the face isn't converged with thickness: a thinner slab's is at most 3.49 eV."]}, "run_times": {"this_property": ["The learned potential PET-OMat, first guess at the structure, which DFT may not use (58 atoms): 22 s on 4 vCPUs (AMD EPYC).", "The learned potential PET-OMat, screening and relaxations of candidate slabs, 4 runs: from 4.9 min (at most 128 atoms, 1 face) to 22 min (at most 200 atoms, 7 faces) on 16 vCPUs, summing to 46 min.", "r²SCAN+rVV10 relaxation in a fixed cell, 7 runs (4 k-points, cell with vacuum): from 33 s (116 atoms, 12 steps) to 4.5 min (174 atoms, 15 steps) on 16 vCPUs, summing to 15 min.", "r²SCAN+rVV10 relaxation in a fixed cell (174 atoms, 4 k-points, cell with vacuum, 13 steps): 10 s on one H100 GPU.", "r²SCAN+rVV10 single point, 12 runs: from 7 s (58 atoms, 24 k-points) to 81 s (174 atoms, 9 k-points, cell with vacuum) on 16 vCPUs, summing to 8.6 min.", "r²SCAN+rVV10 single point (58 atoms, 3×3×3 k-mesh): 10 s on 4 vCPUs (AMD EPYC 9R05).", "r²SCAN+rVV10 single point (174 atoms, 9 k-points, cell with vacuum): 5 s on one H100 GPU.", "r²SCAN+rVV10 single point with band energies, 5 runs: from 6 s (58 atoms, 9 k-points, bands at 1 k-point) to 4.4 min (174 atoms, 6 k-points, bands at 17 k-points, cell with vacuum) on 16 vCPUs (Intel Xeon), summing to 12 min.", "r²SCAN+rVV10 single point with band energies (58 atoms, 12 k-points, bands at 1 k-point): 15 s on 4 vCPUs (Intel Xeon 6975P-C).", "HSE06 single point with band energies (58 atoms, 9 k-points, bands at 4 k-points): 31 s on 16 vCPUs (AMD EPYC).", "HSE06 single point, 3 runs (116 atoms, 4 k-points, cell with vacuum): 98 s to 3.6 min each on 16 vCPUs (Intel Xeon), summing to 7.8 min.", "Together these used 24 vCPU-hours and 15 s of an H100.", "These runs were for 4 cuts of its faces together."]}}